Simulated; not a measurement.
{"formula": "La3Mn2Sn7", "space_group": "Cmmm", "property": "altermagnetism and spin splitting", "method": {"name": "r²SCAN", "program": "dft", "known_error": "Its classing of a given order agreed with a second analysis for all 137 antiferromagnets in our tests, so it is as sure as the calculated order and structure."}, "notes": ["In the calculated order, spins are opposed in all of the Mn–Mn pairs at 4.74 Å and in none at 6.70 Å. The real crystal's pattern can be another.", "The values leave out spin–orbit coupling.", "The remaining notes are on the crystal's structure and ground state.", "r²SCAN puts grey tin, the reference for Sn, about 0.1 eV per atom too far below white tin, the metal (against the real difference in Mehl et al., arXiv:2010.07168). So a metal's formation energy can be about 0.1 eV too high for each Sn atom, as our fit to measured intermetallics also finds, with a wide scatter. That changes its energy above the hull only where elemental Sn is a competing phase.", "r²SCAN can give a metal moments that are too large, or that the real one lacks, and can choose the wrong order."], "caution": "The crystal's structure or ground state is in some doubt; see the notes after the results.", "values": {"is_altermagnet": false, "largest_spin_moment_within_a_sphere_μB": 3.54}, "structure": {"cell": {"a": 4.735, "b": 28.35, "c": 4.745}, "sites": [["La", "2a", 0, 0, 0], ["La", "4j", 0, 0.3171, 0.5], ["Mn", "4i", 0, 0.128, 0], ["Sn", "2c", 0.5, 0, 0.5], ["Sn", "4i", 0, 0.2208, 0], ["Sn", "4i", 0, 0.4132, 0], ["Sn", "4j", 0, 0.0866, 0.5]], "relaxed_in": "r²SCAN", "starting_structure": "a guess, made by putting other elements into another crystal's structure, and relaxing or resizing it with learned potentials"}, "ground_state": {"method": "r²SCAN", "program": "dft", "energy_above_hull_meV_per_atom": 46, "magnetic_order": "antiferromagnetic"}, "notes_on_the_results": {"notes": ["It isn't an altermagnet, since a translation takes one spin's atoms to the other's, which makes the two spins' bands the same at every k-point. None of the orders that were searched is one.", "The remaining notes are on the crystal's structure and ground state.", "In its magnetic order, a distortion strains the crystal by up to 0.3% and shifts atoms by up to 0.02 Å, which is averaged out in the structure that is given."]}}